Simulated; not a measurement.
{"formula": "SiS2", "space_group": "P2_1/c", "property": "orbital make-up of the electronic states", "method": {"name": "r²SCAN+rVV10, with Löwdin's projections of the states", "program": "our DFT code", "known_error": "In our tests on 61 crystals, our DFT code and VASP agreed within 0.05 eV on a centre and 1 point on a share nine times in ten, but another choice of orbitals often changes a share by 10 to 60% of itself, and typically moves a centre by 0.1 eV, or by 0.3 for an early metal's d and 0.7 for a metal's p."}, "notes": ["Our DFT code projects the states on free atoms' orbitals, made orthogonal by Löwdin's method, and our own script averages over energy, so counts and shares are approximate.", "A shell's centre is the mean energy of the middle 80% of its filled states, over all its element's atoms, and its marks are the means around their 10% and 90% points. Its count includes its share of the bonds, so a formally empty shell has one too.", "Energies are from the valence-band top, and states are counted down to −17 eV. A shell may have gaps between its marks, so its centre is a mean and needn't be a level. Weight in a distant band can pull a mark far out, and the centre too.", "The shares of the highest filled and the lowest empty state are means over any states that are degenerate with them. Those within 0.3 eV can differ, since a flatter band nearby can outweigh that state.", "The rest of the states lies in shells that aren't named, such as most elements' outer s, or in no orbital, as between the atoms.", "The remaining notes are on the crystal's structure and ground state.", "The gap in r²SCAN+rVV10 is typically 20 to 30% too narrow, by our tests."], "structure": {"cell": {"a": 6.191, "b": 7.816, "c": 5.843, "beta": 103.74}, "sites": [["Si", "4e", 0.1223, 0.1352, 0.117], ["S", "4e", 0.2287, 0.6064, 0.5114], ["S", "4e", 0.252, 0.1412, 0.4902]], "relaxed_in": "r²SCAN+rVV10", "starting_structure": "a calculated one from the Materials Project"}, "values": {"filled_shells": {"Si 3p": {"electrons_per_atom": 2.2, "centre_eV": null, "lower_mark_eV": null, "upper_mark_eV": -2.1}, "S 3p": {"electrons_per_atom": 4.5, "centre_eV": -2.25, "lower_mark_eV": -5.7, "upper_mark_eV": -0.3}}, "shares_within_0.3_eV_of_the_valence_band_top_percent": {"S 3p": 96, "Si 3p": 1, "the rest": 3}, "shares_within_0.3_eV_of_the_conduction_band_bottom_percent": {"Si 3p": 39, "S 3p": 24, "the rest": 37}, "shares_of_the_highest_filled_state_percent": {"S 3p": 97, "Si 3p": 1, "the rest": 3}, "shares_of_the_lowest_empty_state_percent": {"Si 3p": 46, "S 3p": 22, "the rest": 32}}, "ground_state": {"method": "r²SCAN+rVV10", "program": "our DFT code", "energy_above_hull_meV_per_atom": 0, "magnetic_order": "none"}, "notes_on_the_results": {"notes": ["Part of Si 3p lies far down, among the s bands, which pull its lower mark down to −13.0 eV, and can pull its centre too, which comes out at −6.42 eV, so neither is given as a value."]}, "run_times": {"this_property": ["Our DFT code, r²SCAN+rVV10 single point with density of states (12 atoms, 80 k-points, 630-point k-mesh for the density of states): 21 s on 16 vCPUs (AMD EPYC)."]}}